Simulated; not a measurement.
{"property": "binding energies and charge levels of a defect pair", "host": "wurtzite AlN", "formula": "AlN", "space_group": "P6_3mc", "defect": "Li on a site of Al next to S on a site of N", "symbol": "Li_Al–S_N", "method": "The defects' values and the gaps are calculated by DFT, and not measured. The main ones are the hybrid HSE06's, with PBE0's and r²SCAN's beside them where those were obtained. The program is the DFT code, a plane-wave PAW code, at 420 eV, with one mean-value k-point in each supercell. In every functional the cell is held at r²SCAN's lattice, and the host's sites and the distances between them are r²SCAN's. At each charge r²SCAN relaxed many starts in the small cell (sites, bonds made or broken, spins and random moves), and the best of those in the main cell. HSE06 then relaxed the best few at the charges that might be stable, with further starts where a carrier might settle on one atom. PBE0, whose gap is wider, relaxed HSE06's lowest states again. Charged cells have Kumagai and Oba's correction (Phys. Rev. B 89, 195205), by our own code, with the static permittivity. Band edges are the perfect crystal's in the same functional, a hybrid's from a coarse mesh plus r²SCAN's change to a fine one, and they aren't shifted to the measured gap. As a check of the size, r²SCAN's lowest structures were relaxed again in the large cell. There is no spin–orbit coupling, dispersion term or vibrational energy. Each run's spin is collinear and fixed. Open shells with no net spin were tried only on dangling bonds in a covalent crystal, or where some moments had turned over by themselves. Holes on separate anions were mostly tried only with parallel spins, so their net spin is undecided.", "known_error": "Against 60 measured levels of pairs, most of them in Si and none a deep one in an oxide, this method's HSE06 missed by 0.09 eV on average and by at most 0.42, so close levels or spins may be in the wrong order, and 14 of the 60 came out metastable or at or beyond a band's edge. Against 18 measured binding energies HSE06 missed by 0.21 eV on average and by at most 0.74, nearly always binding too strongly. Other functionals' values weren't checked against measurements. Levels in wide-gap oxides and nitrides are probably less sure, since they move with the share of exact exchange. The large cell moved about 95% of r²SCAN's levels and bindings by 0.09 eV or less, though it tends to move a layered host's further. Searching 61 defects again, with three times the random moves, found a lower state in HSE06 for 5 of them, by 0.2 to 0.5 eV, and at 7 of 183 stable charges.", "definitions": "The two parts are nearest neighbours of their kinds of site, and an interstitial lies beside its partner or on an atom beside it. A binding energy is the separate parts' energy less the pair's, so it's positive where they attract. At a fixed charge the parts share it in the cheapest way that their counted states allow, which may leave a hole (h⁺) or an electron (e⁻) to the crystal. At a given Fermi level each has its own stable charge, and electrons come and go at that level. A neutral defect is the lowest of its neutral state and its charged ones with their carriers given to the crystal, at the band's edge or self-trapped. Each charge has the lowest sites, shape and spin that were found for it, so a level may join states on unlike sites. Levels are thermodynamic. Stable charges, structures and unlabelled values are HSE06's. A level at or just beyond an edge is of a localised state, and may lie inside the real gap, above all where HSE06's is too narrow. Another functional's values are for the same charges, from its own valence band, and may lie outside its own gap. They're left out where no such state was obtained in it, or its lowest isn't counted. A state isn't counted if a carrier has over 30% of its weight spread on the far half of the atoms, so shallow, hydrogen-like levels are missing, and such a donor or acceptor shows as charged across the gap. Nor is one in which the host breaks down at an extreme charge, by joining its anions with more holes than the parts bring or by further atoms leaving their sites, though most that have a milder charge's shape do count, as do most pairs with v_O at +2. Such states weren't searched in full. A state's energy is its cell's less the perfect cell's, with its electrons exchanged at the valence band's top and no reservoir for its atoms. Its nearest atoms are in Å from its middle. An atom's moment is the spin in its share of the cell, which can be a neighbour's dangling bond's. A small v is a vacancy.", "notes_with_values_in_HSE06_unless_they_name_another_method": ["Some of these results are doubtful; see the notes after them."], "band_gap_eV": {"HSE06": 5.6, "PBE0": 6.32, "r2SCAN": 4.88}, "binding_energies": {"at_fixed_charge": [{"reaction": "Li_Al(+1) + S_N(+1) → Li_Al–S_N(+2)", "binding_eV": {"HSE06": 1.14, "PBE0": 1.15, "r2SCAN": 1.02, "r2SCAN_in_the_large_cell": 1.04}}, {"reaction": "Li_Al(0) + S_N(+1) → Li_Al–S_N(+1)", "binding_eV": {"HSE06": 1.2, "PBE0": 1.21, "r2SCAN": 1.17, "r2SCAN_in_the_large_cell": 1.16}}, {"reaction": "Li_Al(-1) + S_N(+1) → Li_Al–S_N(0)", "binding_eV": {"HSE06": 1.47, "PBE0": 1.47, "r2SCAN": 1.45, "r2SCAN_in_the_large_cell": 1.44}}, {"reaction": "Li_Al(-2) + S_N(+1) → Li_Al–S_N(-1)", "binding_eV": {"HSE06": 1.97, "PBE0": 1.97, "r2SCAN": 1.96, "r2SCAN_in_the_large_cell": 1.94}}], "by_fermi_level_in_HSE06": [{"fermi_level": "the valence band's top", "reaction": "Li_Al(+1) + S_N(+1) → Li_Al–S_N(+2)", "doubt": "Undecided, since in HSE06 it would move by -0.5 eV with the rearranged states that aren't counted.", "binding_eV": {"HSE06": 1.14}}, {"fermi_level": "mid-gap", "reaction": "Li_Al(-2) + S_N(+1) → Li_Al–S_N(-1)", "binding_eV": {"HSE06": 1.97}}, {"fermi_level": "the conduction band's bottom", "reaction": "Li_Al(-2) + S_N(0) → Li_Al–S_N(-1) + e⁻", "binding_eV": {"HSE06": 1.66}}], "between_neutral_defects_in_HSE06": {"binding_eV": {"HSE06": 5.67}, "with_their_carriers_in_the_crystal": []}, "further_apart_in_r2SCAN": {"charge": -1, "about": "Some pairings beyond nearest neighbours, on the nearest pair's kinds of site, each relaxed once at its spin, with no search. A negative energy means that it's bound more strongly.", "pairings": [{"sites_apart_Å": 3.08, "energy_above_the_nearest_pair_eV": {"r2SCAN": 0.81}}, {"sites_apart_Å": 3.64, "energy_above_the_nearest_pair_eV": {"r2SCAN": 1.03}}, {"sites_apart_Å": 3.64, "energy_above_the_nearest_pair_eV": {"r2SCAN": 1.11}}, {"sites_apart_Å": 4.37, "energy_above_the_nearest_pair_eV": {"r2SCAN": 1.04}}, {"sites_apart_Å": 4.37, "energy_above_the_nearest_pair_eV": {"r2SCAN": 1.07}}]}}, "stable_charges_in_HSE06": [2, 1, 0, -1], "charge_transition_levels": [{"transition": "(+2/+1)", "above_valence_band_eV": {"HSE06": 0.41, "PBE0": 0.79, "r2SCAN": -0.07, "r2SCAN_in_the_large_cell": -0.05}, "below_conduction_band_in_HSE06_eV": 5.19}, {"transition": "(+1/0)", "above_valence_band_eV": {"HSE06": 0.83, "PBE0": 1.2, "r2SCAN": 0.35, "r2SCAN_in_the_large_cell": 0.35}, "below_conduction_band_in_HSE06_eV": 4.77}, {"transition": "(0/-1)", "above_valence_band_eV": {"HSE06": 1.32, "PBE0": 1.69, "r2SCAN": 0.84, "r2SCAN_in_the_large_cell": 0.85}, "below_conduction_band_in_HSE06_eV": 4.28}], "parts_alone": {"Li_Al": {"stable_charges_in_HSE06": [1, 0, -1, -2], "charge_transition_levels": [{"transition": "(+1/0)", "above_valence_band_eV": {"HSE06": 0.48, "PBE0": 0.85, "r2SCAN": 0.08, "r2SCAN_in_the_large_cell": 0.07}, "below_conduction_band_in_HSE06_eV": 5.12}, {"transition": "(0/-1)", "above_valence_band_eV": {"HSE06": 1.1, "PBE0": 1.47, "r2SCAN": 0.63, "r2SCAN_in_the_large_cell": 0.63}, "below_conduction_band_in_HSE06_eV": 4.5}, {"transition": "(-1/-2)", "above_valence_band_eV": {"HSE06": 1.81, "PBE0": 2.18, "r2SCAN": 1.35, "r2SCAN_in_the_large_cell": 1.36}, "below_conduction_band_in_HSE06_eV": 3.79}]}, "S_N": {"stable_charges_in_HSE06": [1, 0], "charge_transition_levels": [{"transition": "(+1/0)", "above_valence_band_eV": {"HSE06": 5.29, "PBE0": 5.67, "r2SCAN": 4.65, "r2SCAN_in_the_large_cell": 4.67}, "below_conduction_band_in_HSE06_eV": 0.3}], "levels_at_or_just_beyond_an_edge_in_HSE06": [{"transition": "(0/-1)", "above_valence_band_eV": {"HSE06": 5.71, "PBE0": 6.09, "r2SCAN": 5.27, "r2SCAN_in_the_large_cell": 5.22}, "below_conduction_band_in_HSE06_eV": -0.11, "below_conduction_band_in_PBE0_eV": 0.24}]}}, "states": [{"method": "HSE06", "charge": 3, "stable_for_fermi_levels_eV": null, "net_spin_μB": 0, "structure": "One Li lies between the sites, with 4 N at 1.76 to 2.05 Å, 1 S at 2.00 Å and 3 Al at 2.20 to 2.47 Å. One S lies 0.88 Å from a 4-fold site of Al, with 2 N at 1.76 Å, 1 Li at 2.00 Å and 2 Al at 2.64 to 2.65 Å. A 4-fold site of N is empty, 3.09 Å from the Li and 1.57 Å from the S. Those two atoms are 2.00 Å apart.", "energy_eV": {"HSE06": -180.579}, "of_which_Kumagai_Oba_correction_eV": 1.771}, {"method": "HSE06", "charge": 2, "stable_for_fermi_levels_eV": [0.0, 0.41], "net_spin_μB": 3, "structure": "One S lies 0.41 Å from a 4-fold site of N, with 3 Al at 2.27 Å and 1 Li at 2.30 Å. One Li lies 0.81 Å from a 4-fold site of Al, with 4 N at 2.05 to 2.19 Å, 1 S at 2.30 Å and 3 Al at 2.58 Å. Those two atoms are 2.30 Å apart. Its largest moments, in μB, are 0.75 on N, 0.75 on N, 0.75 on N, 0.17 on S and 0.11 on Li.", "energy_eV": {"HSE06": -181.251}, "of_which_Kumagai_Oba_correction_eV": 0.794, "nearest_atoms": ["S 0.00 0.00 1.15", "Li 0.00 0.00 -1.15", "N -1.77 1.03 -1.02", "N 1.77 1.02 -1.02", "N 0.00 -2.05 -1.02", "N 0.00 0.00 -3.34", "Al 1.74 1.01 2.19", "Al -1.74 1.01 2.19", "Al 0.00 -2.01 2.19", "Al -1.60 0.93 -2.95", "Al 0.00 -1.85 -2.95", "Al 1.60 0.93 -2.95"], "next_state_found": {"method": "HSE06", "higher_by_eV": {"HSE06": 0.0}, "net_spin_μB": 1, "structure": "One S lies 0.41 Å from a 4-fold site of N, with 3 Al at 2.27 Å and 1 Li at 2.30 Å. One Li lies 0.81 Å from a 4-fold site of Al, with 4 N at 2.04 to 2.19 Å, 1 S at 2.30 Å and 3 Al at 2.57 to 2.58 Å. Those two atoms are 2.30 Å apart. Its largest moments, in μB, are 0.75 on N, 0.75 on N and -0.74 on N. With opposed moments it may be a broken-symmetry stand-in, in which case the true spin state and the gaps to other spins may differ."}}, {"method": "HSE06", "charge": 1, "stable_for_fermi_levels_eV": [0.41, 0.83], "net_spin_μB": 2, "structure": "One S lies 0.32 Å from a 4-fold site of N, with 3 Al at 2.22 to 2.25 Å and 1 Li at 2.27 Å. One Li lies 0.69 Å from a 4-fold site of Al, with 4 N at 1.87 to 2.34 Å, 1 S at 2.27 Å and 1 Al at 2.55 Å. Those two atoms are 2.27 Å apart. Its largest moments, in μB, are 0.75 on N, 0.75 on N and 0.11 on S.", "energy_eV": {"HSE06": -180.837}, "of_which_Kumagai_Oba_correction_eV": 0.202, "nearest_atoms": ["S 0.00 0.08 1.13", "Li 0.00 -0.08 -1.13", "N 0.00 -1.95 -1.14", "N -1.77 1.06 -1.13", "N 1.77 1.06 -1.13", "Al 1.75 1.05 2.10", "Al -1.75 1.05 2.10", "Al 0.00 -1.97 2.06", "N 0.00 0.01 -3.47", "Al 0.00 -1.86 -2.96"], "next_state_found": {"method": "HSE06", "higher_by_eV": {"HSE06": 0.11}, "net_spin_μB": 2, "structure": "One Li lies 0.56 Å from a 4-fold site of Al, with 3 N at 1.85 to 2.09 Å and 1 S at 2.20 Å. One S lies on a 4-fold site of N, with 1 Li at 2.20 Å and 3 Al at 2.20 to 2.28 Å. Those two atoms are 2.20 Å apart. Its largest moments, in μB, are 0.74 on N, 0.72 on N and 0.10 on S."}}, {"method": "HSE06", "charge": 0, "stable_for_fermi_levels_eV": [0.83, 1.32], "net_spin_μB": 1, "structure": "One Li lies 0.46 Å from a 4-fold site of Al, with 3 N at 1.88 to 2.21 Å and 1 S at 2.17 Å. One S lies on a 4-fold site of N, with 1 Li at 2.17 Å and 3 Al at 2.19 to 2.26 Å. Those two atoms are 2.17 Å apart. Its largest moments, in μB, are 0.74 on N.", "energy_eV": {"HSE06": -180.006}, "of_which_Kumagai_Oba_correction_eV": 0, "nearest_atoms": ["Li 0.91 0.53 0.25", "S -0.91 -0.53 -0.25", "N 2.22 -0.67 -0.36", "N 0.53 2.27 -0.36", "Al -2.79 0.43 0.35", "Al -1.03 -2.63 0.34", "N 0.50 0.29 2.41", "Al -1.01 -0.58 -2.51"], "next_state_found": {"method": "HSE06", "higher_by_eV": {"HSE06": 0.04}, "net_spin_μB": 1, "structure": "One Li lies 0.56 Å from a 4-fold site of Al, with 3 N at 1.91 to 2.19 Å and 1 S at 2.23 Å. One S lies on a 4-fold site of N, with 3 Al at 2.18 to 2.22 Å and 1 Li at 2.23 Å. Those two atoms are 2.23 Å apart. Its largest moments, in μB, are 0.76 on N."}}, {"method": "HSE06", "charge": -1, "stable_for_fermi_levels_eV": [1.32, 5.6], "net_spin_μB": 0, "structure": "One Li lies 0.42 Å from a 4-fold site of Al, with 3 N at 1.96 to 1.98 Å and 1 S at 2.18 Å. One S lies on a 4-fold site of N, with 1 Li at 2.18 Å and 3 Al at 2.18 to 2.22 Å. Those two atoms are 2.18 Å apart.", "energy_eV": {"HSE06": -178.691}, "of_which_Kumagai_Oba_correction_eV": 0.203, "nearest_atoms": ["Li 0.89 0.51 0.37", "S -0.89 -0.51 -0.37", "N 2.24 -0.65 -0.43", "N 0.57 2.27 -0.42", "N 0.56 0.33 2.32", "Al -2.73 0.44 0.29", "Al -0.99 -2.59 0.29", "Al -0.98 -0.57 -2.58"], "next_state_found": {"method": "HSE06", "higher_by_eV": {"HSE06": 0.13}, "net_spin_μB": 0, "structure": "One Li lies 0.46 Å from a 4-fold site of Al, with 3 N at 1.97 to 1.98 Å and 1 S at 2.22 Å. One S lies on a 4-fold site of N, with 3 Al at 2.18 Å and 1 Li at 2.22 Å. Those two atoms are 2.22 Å apart."}}, {"method": "HSE06", "charge": -2, "stable_for_fermi_levels_eV": null, "net_spin_μB": 1, "structure": "One Li lies 0.38 Å from a 4-fold site of Al, with 3 N at 1.96 to 1.99 Å and 1 S at 2.20 Å. One S lies on a 4-fold site of N, with 3 Al at 2.18 to 2.27 Å and 1 Li at 2.20 Å. Those two atoms are 2.20 Å apart. Its largest moments, in μB, are 0.26 on Al.", "energy_eV": {"HSE06": -172.591}, "of_which_Kumagai_Oba_correction_eV": 0.728}], "search": {"charges_tried": [-3, -2, -1, 0, 1, 2, 3], "r2SCAN_relaxations_in_the_small_cell": 411, "r2SCAN_relaxations_in_the_main_cell": 45, "HSE06_relaxations": 28}, "host_crystal": {"lattice": "relaxed in r²SCAN", "primitive_cell_Å": ["3.1066 0.0000 0.0000", "-1.5533 2.6904 0.0000", "0.0000 0.0000 4.9785"], "atoms_Å": ["Al 0.0000 1.7936 0.0010", "Al 1.5533 0.8968 2.4902", "N 0.0000 1.7936 1.9008", "N 1.5533 0.8968 4.3900"], "static_permittivity_in_r2SCAN_xx_yy_zz": [7.7, 7.7, 9.1], "supercells": {"small": {"atoms": 72, "nearest_image_Å": 9.6}, "main": {"atoms": 160, "nearest_image_Å": 12.4, "matrix": [[-4, 0, 0], [1, -2, 2], [2, 5, 0]], "k_point": [0.188, 0.145, 0.25]}, "large": {"atoms": 320, "nearest_image_Å": 15.9}}}, "notes_on_the_results": {"notes_with_values_in_HSE06_unless_they_name_another_method": ["Li_Al–S_N(+2) has another spin within 0.1 eV, so its spin is undecided.", "Li_Al(+1) has another spin within 0.1 eV, so its spin is undecided.", "Li_Al(+3) has a state in which atoms of the host have joined or left their sites to take the further holes, which isn't counted. It would lie under the less positive charges for a Fermi level below 0.23 eV.", "Li_Al(+4) has a state in which atoms of the host have joined or left their sites to take the further holes, which isn't counted. It would lie under the less positive charges for a Fermi level below 0.09 eV."]}, "run_times": ["search of many r²SCAN relaxations, four at a time, in the small cell, 11 runs (72 atoms): 371 to 1,122 s each on 16 vCPUs (AMD EPYC).", "r²SCAN relaxation, in the main cell, 51 runs: 25 to 222 s each on 8 vCPUs (AMD EPYC, Intel Xeon).", "HSE06 band edges, in the primitive cell (4 atoms): 8 s on 32 vCPUs (AMD EPYC).", "r²SCAN band edges, in the primitive cell, 2 runs (4 atoms): 6 to 10 s each on 32 vCPUs (AMD EPYC).", "HSE06 relaxation, in the main cell, 29 runs: 5 to 16 s each on one H100.", "r²SCAN relaxation, in the large cell: 29 s on 32 vCPUs (AMD EPYC).", "r²SCAN relaxation, in the large cell, 4 runs: 5 to 7 s each on one H100.", "PBE0 relaxation, in the main cell, 5 runs: 4 to 7 s each on one H100.", "PBE0 band edges, in the primitive cell (4 atoms): 9 s on 32 vCPUs (AMD EPYC)."]}